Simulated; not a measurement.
{"step": "SiH2I2* → SiH2I* + I*", "covered_by": "F*, 20 in the cell, or 14.8 a nm²", "face": "Mo₃Si(110)", "about": "Part of a network of reactions for the thermal atomic layer deposition of Mo3Si on itself. The slab was cut from the crystal at rev-vdW-DF2's lattice (a = 4.891 Å), and is 6.7 Å thick, with its lowest 44% of atoms held and Si outermost. In rev-vdW-DF2 it had the lowest surface energy of 15 endings of 5 low-index faces that aren't polar, each in its smallest cell, at chemical potentials midway between those of the film's equilibria with its two neighbouring solids. In rev-vdW-DF2's tests of this slab with Cl, CO and an adatom, a finer k-mesh than the energies' moved an energy of adsorption by up to 0.008 eV (0.5%), a wider cell (where the site was the same) by 0.005 eV (0.3%), and more held layers by 0.05 eV (3.1%), where the percentages are of those energies' mean size.", "method": "Plane-wave PAW DFT in our DFT code. rev-vdW-DF2 made the structures and vibrations, from starts that learned potentials proposed, and r²SCAN+rVV10, optB88-vdW and RPBE are single points on those structures. optB88-vdW is close kin to rev-vdW-DF2, so their agreement shows little. RPBE has no dispersion, so it binds large fragments too weakly, to the slab and to each other. A star marks what is adsorbed. Energies are electronic, with no zero-point energy unless they say so. PET-MAD ran with D3 dispersion. The slab is Mo48Si24, with its lowest 32 atoms held, in a cell of 1.35 nm² by 25 Å, with a dipole correction. Its k-mesh is 2×2 shifted for structures and 3×3 shifted for energies, which are extrapolated from a Gaussian smearing of 0.2 eV. Each energy had a search for lower electronic states. rev-vdW-DF2's also tested for a magnet, and the other methods have spin only where it found one. In a bond or a structure the slab's atoms are marked (s) and the layer's (l), and z is from the slab's highest atom under the layer alone. Atoms count as bonded within 1.22 times the sum of their covalent radii plus 0.1 Å, and hollows of different stacking aren't told apart. Wavenumbers are with the slab held still, so by the reduced mass the stretch of a bond to one of its atoms is too low, by up to about half where that atom is much the lighter. The layer is held still too, so the stretch of a heavy atom's bond to one of its light atoms can be several times too low. The layer's copies are spectators, and whatever the equation names is added to them. Every structure has that same count, which stay whole on the slab but are arranged anew, and its energy is taken against the layer alone, as its own search arranged it, which needn't be the lowest way. What is added can squeeze the spectators into the rest of a small cell, which can cost more than on a wide face at this coverage. Only a metal atom that is added, bare or in a complex, may bond to spectators, and not if one of its ligands is their like. Any other bond to one counts as another species, and so as another step. Whether such a layer would form, or last at a process's temperature, isn't tested here. Each reactant and product is at its lowest found, in a cell of its own with the whole layer. But SiH2I2* was sought by landing the free molecule, so a lower form may lie behind a barrier. A path may pass through such a form, and the values still count from the given one.", "the_layer_alone_in_rev-vdW-DF2": {"copies_by_their_bonds": {"F to 1 Mo and 1 Si": 13, "F to 1 Si": 7}, "it_rebuilds_the_face": "It moves atoms of the slab by up to about 1.2 Å."}, "search": "The learned potential PET-MAD began 36 scans and 80 guesses with the bonds half made, tried tops in 128 further arrangements of the spectators, and refined the lowest. DFT tried 3 of its lowest paths, and a lower one may exist. Moves between sites, of the spectators too, are taken to be faster than the step.", "known_errors": ["Against 15 barriers of small molecules on Ru, Rh, Ir and NiAl, derived from measurements (three are those of functionals that match molecular beams, one of them RPBE), the mean absolute error was 0.41 eV (46% of the mean size) in rev-vdW-DF2, 0.50 (55%) in r²SCAN+rVV10, 0.35 (39%) in optB88-vdW and 0.16 (18%) in RPBE. On average rev-vdW-DF2 put the 7 from the gas 0.56 eV (77%) too low, the 5 splittings on the surface 0.29 eV (31%) too low and the 3 recombinations 0.28 eV (22%) too high. In rev-vdW-DF2, 29 differences between them of over 0.2 eV (0.87 on average) were 58% off, and 86% had the right sign. So rev-vdW-DF2 missed our pass mark (0.2 eV and 25%, with differences under 50% off and 85% right in sign). RPBE met it. Trends between faces are barely tested. No measured case had a halogen, a precursor or a large ligand, or was on Mo or a silicide.", "That check is of clean faces. Among spectators only two values were checked, water's binding among O on Ru and CO's barrier to burning among O on Rh (with 0.44 of a layer, against the measured 0.5), and the mean absolute error was 0.18 eV (20% of the mean size) in rev-vdW-DF2, 0.33 (37%) in r²SCAN+rVV10, 0.18 (21%) in optB88-vdW and 0.27 (30%) in RPBE. These are too few for a pass.", "A lower arrangement may exist. A fragment that is no step's reactant has seldom had such a start.", "Of 161 random states and tops on covered faces, a search twice as long from another seed found one lower by over 0.1 eV for 29 (18%), by 1.12 eV at most, and only a higher one for 25. It found one for 1 of the 2 that had none.", "In 14 random cases with no spin in the narrower cells, VASP's r²SCAN+rVV10 gave the saddles' heights over their two ends within 0.008 eV of this program's on average (1.0% of their mean size), and 0.04 eV at worst."], "outcome": "On the lowest proposed path DFT couldn't converge this step's saddle, so the barrier is only an estimate, which may be too high or too low. The top is no stationary point: DFT relaxed it with its reacting coordinates held where PET-MAD's path was highest, and with springs on any other bond within the adsorbate that was about to part. ", "top_above_the_reactants_eV": {"clean": {"rev-vdW-DF2": 0.15, "r²SCAN+rVV10": 0.14, "optB88-vdW": 0.16, "RPBE": 0.19}}, "top_above_the_free_molecule_eV": {"clean": {"rev-vdW-DF2": -1.72, "r²SCAN+rVV10": -1.83, "optB88-vdW": -1.58, "RPBE": -0.72}}, "top_above_the_products_eV": {"clean": {"rev-vdW-DF2": 0.39, "r²SCAN+rVV10": 0.22, "optB88-vdW": 0.53, "RPBE": 0.25}}, "reaction_energy_eV": {"covered": {"rev-vdW-DF2": 0.07, "r²SCAN+rVV10": -0.11, "optB88-vdW": 0.22, "RPBE": 1.35, "range": "1.46 eV, 334% of their mean size (0.33 eV without RPBE)", "signs": "differ"}, "clean": {"rev-vdW-DF2": -0.24, "r²SCAN+rVV10": -0.08, "optB88-vdW": -0.37, "RPBE": -0.06}}, "in_rev-vdW-DF2": {"apart": {"SiH2I2*": "it lies clear of the slab", "I*": "I to 2 Mo and 2 Si", "SiH2I*": "Si to 2 Mo and 1 Si; H to 1 Mo"}, "at_the_top": {"bonds_to_the_slab_Å": {"Si2–Mo(s)": [2.38, 2.92], "Si2–Si(s)": [2.68], "H3–Mo(s)": [1.89], "H4–Mo(s)": [1.76], "I5–Mo(s)": [2.83]}, "own_bonds_Å": {"I1–Si2": 2.41, "Si2–H3": 1.63, "Si2–H4": 1.77, "Si2–I5": 3.06}, "bader_charge_e": -0.02, "bader_charges_e": {"I1": -0.32, "Si2": 1.29, "H3": -0.51, "H4": -0.32, "I5": -0.16}, "work_function_eV": {"the_layer_alone": 6.29, "with_it": 5.8}, "wavenumbers_cm-1": "13 31 48 94 102 107 122 211 444 462 781 860 1181 1503 1708", "to_the_nearest_spectators_Å": ["H4–F(l) 2.07", "H3–F(l) 2.23", "Si2–F(l) 2.53"], "structure_Å": "I1 0.00 0.00 3.19; Si2 0.74 0.00 0.89; H3 0.30 1.55 0.63; H4 0.70 -1.69 0.38; I5 3.57 -1.00 1.51; Mo(s) 0.67 -1.04 -1.25; Mo(s) -0.02 1.90 -1.20; Si(s) 2.47 1.25 -0.73; Mo(s) 3.90 -0.84 -1.29; F(l) 1.49 -3.52 0.95; F(l) -0.84 3.43 0.25; F(l) 2.59 1.73 0.86"}}, "notes": ["SiH2I2* is bound differently on the clean face (Si to 2 Mo and 2 Si; H to 1 Mo (×2)), so the two faces' values are of unlike states.", "In RPBE the reactant lies above the free molecule at this structure, so barriers and rates from that state mean little there."], "doubts": ["Some of these results are doubtful; see the notes after them."], "notes_on_the_results": {"doubts": ["SiH2I2*, with the layer, moves an atom of the slab by about 1.17 Å, so it doesn't simply lie on the face as that was cut.", "In rev-vdW-DF2 2 of 6 starts of SiH2I2* didn't stay as they were. The lowest of those became SiHI2* + H*, 0.49 eV above the given state, which may be short-lived.", "On PET-MAD 37 of 112 starts of SiH2I2* broke up, so it may split where it reaches the slab, as most of those starts put it in a ready hole in the layer. Its state is only the lowest that stayed whole.", "In rev-vdW-DF2 2 of 5 starts of SiH2I2* on the clean face didn't stay as they were. The lowest of those became SiHI2* + H*, 0.04 eV below the given state, which may be short-lived.", "On PET-MAD 36 of 112 starts of SiH2I2* on the clean face broke up, so it may split as it lands. Its state is only the lowest that stayed whole.", "I*, with the layer, moves an atom of the slab by about 1.19 Å, so it doesn't simply lie on the face as that was cut.", "SiH2I*, with the layer, moves an atom of the slab by about 1.22 Å, so it doesn't simply lie on the face as that was cut.", "In rev-vdW-DF2 2 of 5 starts of SiH2I* on the clean face didn't stay as they were. The lowest of those became SiH2* + I*, 0.51 eV below the given state, which may be short-lived.", "The top, with the layer, moves an atom of the slab by about 1.32 Å, so it doesn't simply lie on the face as that was cut."]}, "run_times": ["a search for a fragment's layers with the learned potential PET-MAD (104 atoms): 5,550 s on 16 vCPUs (AMD EPYC).", "anneals by molecular dynamics, and relaxations with a learned potential, and not DFT (92 atoms): 136 s on one shared H100.", "relaxations with a learned potential, and not DFT (92 atoms): 2 s on one shared H100.", "rev-vdW-DF2 relaxation of a slab in our DFT code, 5 runs (92 atoms): 102 to 185 s each on 16 vCPUs (AMD EPYC, Intel Xeon).", "rev-vdW-DF2 single point on a slab in our DFT code, with a search for lower electronic states, 4 runs (92 to 97 atoms): 50 to 447 s each on 16 vCPUs (AMD EPYC, Intel Xeon).", "a search for a fragment's poses with the learned potential PET-MAD (77 atoms): 943 s on 16 vCPUs (AMD EPYC).", "a search for a step's saddles with the learned potential PET-MAD, 2 runs (77 to 97 atoms): 883 to 3,104 s each on 16 vCPUs (AMD EPYC).", "a search for a fragment's poses among spectators with the learned potential PET-MAD (97 atoms): 2,029 s on 16 vCPUs (AMD EPYC).", "rev-vdW-DF2 search for a saddle and its ends in our DFT code, with the learned potential PET-MAD choosing the steps (97 atoms): 1,781 s on 16 vCPUs (Intel Xeon).", "r²SCAN+rVV10 single point on a slab in our DFT code, with a search for lower electronic states, 2 runs (92 to 97 atoms): 194 to 276 s each on 16 vCPUs (AMD EPYC, Intel Xeon).", "optB88-vdW single point on a slab in our DFT code, with a search for lower electronic states, 2 runs (92 to 97 atoms): 90 to 208 s each on 16 vCPUs (Intel Xeon).", "RPBE single point on a slab in our DFT code, with a search for lower electronic states, 2 runs (92 to 97 atoms): 86 to 142 s each on 16 vCPUs (Intel Xeon).", "rev-vdW-DF2 force constants of an adsorbate by finite differences in our DFT code (97 atoms): 453 s on 16 vCPUs (AMD EPYC)."]}